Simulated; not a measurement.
{"formula": "GdCoH3", "space_group": "Cmcm", "property": "refractive index and optical absorption", "method": {"name": "r²SCAN by independent particles, moved to HSE06's gap, without excitons, local fields, phonons or spin–orbit coupling", "program": "dft", "known_error": "We have no test on magnets, and in our tests on 54 other crystals with direct gaps over 1.2 eV, it missed the refractive index measured below the gap by 3% on average."}, "notes": ["In a magnet one shift for all transitions is crude, and those within an ion's own shell, which colour many such crystals, are missing. Its magnetic order, with its orbitals, has less symmetry than the given structure, and so adds to any difference between polarisations. Domains, or warmth, would average that part out. r²SCAN misplaces the f levels of Gd, so the transitions from or to them are unreliable.", "HSE06 can open a false gap in a magnetic chalcogenide, pnictide or intermetallic compound of V, Cr, Fe, Co or Ni that is really a metal, or make a real gap far too wide: in one of our tests three times the measured one.", "The onsets share the error of HSE06's gap. In our tests on 44 magnetic insulators of 3d metals, HSE06 missed the measured gap, mostly an edge of absorption, by 0.7 eV on average, and was usually too wide.", "The remaining notes are on the crystal's structure and ground state.", "r²SCAN can choose the wrong magnetic order, or give one to a crystal that really has none.", "r²SCAN puts the magnetic metals Cr, Fe and Co too low in energy beside many of their compounds, so this crystal's energy above the hull may be too high."], "caution": "Some of these results are doubtful; see the notes after them.", "structure": {"cell": {"a": 3.75, "b": 11.238, "c": 4.579}, "sites": [["Gd", "4c", 0, 0.1321, 0.25], ["Co", "4c", 0, 0.4194, 0.25], ["H", "4c", 0, 0.9236, 0.25], ["H", "8f", 0, 0.3176, 0.0059]], "relaxed_in": "r²SCAN", "starting_structure": "a calculated one from the Open Quantum Materials Database"}, "values": {"refractive_index_at_long_wavelengths": 3.82, "electronic_permittivity": 14.6, "refractive_index_at_589_nm": 3.89, "refractive_index_at_589_nm_by_polarisation": {"along a": 5.02, "along b": 3.49, "along c": 2.94}, "birefringence_at_long_wavelengths": 0.6, "birefringence_at_589_nm": 2.102, "abbe_number": null, "onset_of_direct_absorption_at_1_per_μm_eV": 0.82, "onset_above_band_gap_eV": 0.49, "onset_of_direct_absorption_at_10_per_μm_eV": 1.27, "direct_absorption_at_589_nm_per_μm": 36, "efficiency_of_an_ideal_solar_cell_0.5_μm_thick_by_direct_absorption_percent": 4.8}, "ground_state": {"method": "r²SCAN", "program": "dft", "energy_above_hull_meV_per_atom": 31, "magnetic_order": "antiferromagnetic"}, "notes_on_the_results": {"notes": ["Every transition is moved up by 0.26 eV, which makes the least direct gap 0.82 eV, as in HSE06. The band gap in HSE06 is 0.33 eV, and without phonons nothing is absorbed between the two.", "The transition across r²SCAN's least direct gap is weak: its Kane energy 2|p|²/m is 0.34 eV, as a mean over polarisations (0.70 along a, 0.29 along b and 0.02 along c). No transition at that point up to 3.0 eV higher has a mean Kane energy of 1 eV.", "Some polarisation reaches 1 per μm at 0.82 eV, and at 0.91 eV all of them do, a spread of 0.09 eV. By axis, it is first reached at 0.82 eV along a, 0.82 eV along b and 0.85 eV along c.", "Up to 8 eV, the mean ε₂, smoothed by 0.1 eV, has peaks of 13 at 1.8 eV, 15 at 2.3 eV, 12 at 3.0 eV and 5.8 at 6.5 eV.", "Light of 589 nm lies above the direct gap, so the index there is the real part of a complex one, which we haven't tested and which can change fast with the wavelength. The mean index doesn't rise from 656 nm to 486, where it is 3.48 and 2.69, so it has no Abbe number.", "Sunlight (AM1.5G) offers 68.3 mA/cm² above the band gap of 0.33 eV, of which a film 500 nm thick on a mirror, with no reflection at its front, absorbs 53.2 by direct transitions. With only the radiative loss of a perfect absorber with that gap, a film's efficiency would be 4.8%.", "The order of its spins splits polarisations that the given structure makes alike, so the spread of the onsets is unsure, and the birefringence may owe something to that order.", "The remaining notes are on the crystal's structure and ground state.", "In its magnetic order, a distortion strains the crystal by up to 0.3%, which is averaged out in the structure that is given.", "Calculated moments can open a gap as narrow as this crystal's in one that is really a metal, as r²SCAN's do in TaSe₂, though a real gap may also be wider."]}, "run_times": {"this_property": ["HSE06 single point with band energies, 5 runs (20 atoms, 50 k-points, spin-polarised): from 26 s to 1.7 min (both of those: bands at 21 k-points) on 16 vCPUs, summing to 5.5 min.", "PBEsol+U single point, 2 runs (20 atoms, 12 k-points, spin-polarised): 8 s each on 4 vCPUs (Intel Xeon).", "PBEsol+U search for the lowest filling of the orbitals (20 atoms, 12 k-points, spin-polarised, light settings): 34 s on 4 vCPUs (Intel Xeon).", "r²SCAN single point with independent-particle optics (20 atoms, 200 k-points, 100-point k-mesh for the optics, 192 bands, k·p interpolation between the k-points, spin-polarised): 2.5 min on 16 vCPUs (Intel Xeon).", "r²SCAN single point with independent-particle optics (20 atoms, 200 k-points, 1 k-point for the optics, 93 empty bands, spin-polarised): 52 s on 16 vCPUs (Intel Xeon).", "Together these used 2.4 vCPU-hours."]}}